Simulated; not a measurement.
{"material": "amorphous Zr₇₄Si₂₆ oxide", "nominal_atomic_percent": {"O": 66.67, "Si": 8.67, "Zr": 24.67}, "how_its_cells_were_made": "The learned potential PET-MAD-S 1.6 cooled 6 melts of about 102 atoms (starting temperature 3800 to 4300 K) at 84 to 95 K/ps, with its pressure corrected to DFT's, to 45% of their starting temperature, and then to 300 K in a few ps. VASP, in r²SCAN+rVV10 without spin, then relaxed each glass's atoms and volume at 0 K. Springs kept the hot anions from pairing. So fast a quench leaves more disorder than a real glass has, and the composition may really crystallise or unmix.", "cell": "Number 2 of 6. One cell's values scatter about the glass's.", "atoms_in_the_cell": {"O": 68, "Si": 9, "Zr": 25}, "structure": {"method": "A learned potential's quench, last relaxed in r²SCAN+rVV10 by our DFT code.", "cubic_cell_side_angstrom": 11.058, "positions_angstrom": {"O": [[6.45, 10.88, 7.75], [0.13, 2.28, 3.27], [5.18, 0.42, 10.1], [8.68, 0.88, 1.96], [2.92, 0.57, 1.8], [0.89, 2.92, 7.97], [0.99, 7.58, 10.62], [8.06, 2.43, 10.96], [6.48, 5.43, 3.39], [10.5, 9.43, 8.93], [8.37, 9.57, 7.02], [3.9, 6.55, 10.71], [5.02, 8.45, 3.13], [5.38, 2.76, 3.59], [2.81, 8.77, 5.24], [7.52, 6.37, 0.89], [8.46, 6.13, 4.87], [2.74, 4.52, 6.49], [4.6, 9.23, 6.89], [4.28, 4.25, 8.78], [11.04, 1.66, 0.61], [10.43, 10.57, 6.03], [8.18, 7.9, 3.07], [9.4, 6.2, 10.29], [3.95, 5.53, 2.65], [0.1, 10.42, 1.99], [1.62, 10.34, 7.37], [2.79, 2.53, 10.03], [10.02, 1.99, 5.58], [7.12, 1.49, 5.04], [1.95, 6.34, 4.79], [9.38, 3.86, 3.58], [3.44, 3.32, 1.49], [6.92, 5.13, 9.15], [6.23, 0.3, 2.8], [5.98, 4.55, 6.76], [7.1, 9.61, 0.93], [2.34, 3.86, 3.89], [1.72, 5.11, 1.4], [9.36, 3.18, 9.17], [1.45, 10.31, 10.55], [4.33, 1.34, 7.74], [3.45, 8.38, 8.96], [8.23, 8.09, 8.87], [1.86, 8.09, 2.45], [8.57, 0.29, 10.14], [1.69, 10.8, 4.6], [5.63, 2.01, 1.04], [9.74, 8.9, 0.53], [1.54, 7.75, 7.32], [0.06, 0.96, 9.22], [7.79, 9.92, 4.62], [10.11, 7.88, 6.78], [6.9, 7.64, 6.2], [5.96, 8.3, 9.83], [5.0, 6.62, 8.19], [7.81, 4.03, 1.69], [2.2, 1.57, 6.38], [0.31, 4.23, 5.31], [5.35, 4.44, 0.16], [1.34, 4.71, 9.94], [4.65, 0.51, 4.83], [6.81, 2.08, 8.83], [4.53, 6.64, 5.27], [10.3, 6.45, 1.97], [10.62, 8.46, 4.24], [8.99, 1.14, 7.78], [10.18, 4.05, 0.39]], "Si": [[10.49, 3.13, 4.54], [8.41, 1.78, 9.25], [5.62, 5.01, 8.25], [1.83, 4.79, 5.17], [9.42, 8.74, 7.98], [5.65, 0.95, 8.6], [5.84, 1.3, 4.06], [4.59, 7.48, 9.64], [2.73, 4.46, 2.46]], "Zr": [[8.47, 5.77, 2.82], [1.31, 0.6, 2.9], [2.88, 2.93, 7.75], [0.23, 2.91, 9.93], [6.38, 5.86, 5.33], [10.59, 10.8, 10.9], [8.48, 0.44, 6.0], [8.72, 8.16, 5.16], [6.72, 9.36, 2.92], [9.53, 2.63, 1.77], [11.0, 8.38, 2.26], [8.11, 4.61, 10.66], [0.29, 1.01, 7.22], [3.38, 4.6, 10.74], [5.67, 4.02, 2.06], [3.33, 10.88, 6.06], [7.13, 0.68, 0.73], [3.45, 7.52, 6.77], [8.06, 7.97, 10.94], [3.38, 7.41, 3.54], [6.45, 8.9, 7.76], [0.76, 9.02, 5.83], [3.86, 1.43, 0.33], [0.15, 5.9, 0.12], [1.49, 8.88, 9.23]]}}, "density": {"method": "The volume that VASP's r²SCAN+rVV10 gave after the learned potential's quench.", "known_error": "It was 4% from the measured density (root mean square) in 45 oxide glasses and dense films.", "g_per_cm3": 4.45}, "thermal_conductivity": {"method": "Calculated by the harmonic theory of Allen and Feldman, in r²SCAN+rVV10 without spin, by our plane-wave PAW DFT code. That relaxed the cell's atoms again at its volume, to 0.003 eV/Å, and found its force constants by perturbation theory, at 500 eV and Γ. They were interpolated to 4×4×4 wavevectors, with the long-ranged forces of the Born charges. A mode's diffusivity sums its couplings to the others by the heat flux, and we gave that sum's delta function a Gaussian's standard deviation of 1.2 meV, which is four spacings of the lower half of the modes. The modes have Bose–Einstein statistics, and the structure is frozen at every temperature. Anharmonicity, the long free paths of sound waves, any electrons' heat and a film's interfaces are left out.", "known_error": "It usually reads low, and it failed its check on films. For about 55 bulk oxide glasses at room temperature, it gave a median 0.8 of the measured value, and 0.65 to 1.1 for eight in ten. About a quarter of those were measured as diffusivities, which we multiplied by our own heat capacities. For 19 oxide and nitride films the median was 0.8 too, but that range was 0.5 to 1.6, and it predicted the changes between one laboratory's films no better than assuming none. In–Zn and In–Ga–Zn oxides read 0.45 to 0.75, and no oxide of Hf or Zr could be checked. Other temperatures are nearly unchecked, and the cold values can be much lower still, as Si₃N₄'s was at 100 K.", "at_300_k_w_per_m_k": 0.819, "along_x_y_and_z_at_300_k_w_per_m_k": [0.883, 0.777, 0.797], "by_temperature_w_per_m_k": {"100 K": 0.401, "150 K": 0.56, "200 K": 0.676, "250 K": 0.759, "300 K": 0.819, "400 K": 0.896, "500 K": 0.94, "600 K": 0.967}}, "dielectric_response": {"method": "Perturbation theory in r²SCAN+rVV10 by our DFT code, on a shifted 2×2×2 mesh, with the ions' part from the harmonic modes at Γ. One soft mode can dominate that part in a cell.", "known_error": "These weren't themselves checked against measurements. In 356 oxide cells both constants were a median 2% above those of a method in VASP, whose static constant erred by about 25% against measured oxides. That one was 1.6 to 1.8 times too high for five of nine films with much La or Zr, and only 0.4 to 0.6 of the four highest measured constants, those of Nb₂O₅, SrTa₂O₆, LaLuO₃ and a bismuth borate.", "electronic_dielectric_constant": 3.83, "static_dielectric_constant": 14.7, "mean_born_charges_e": {"O": -2.28, "Si": 3.6, "Zr": 4.91}}, "run_times": ["r²SCAN+rVV10 relaxation, perturbation theory with a field and Allen–Feldman sums in our DFT code (102 atoms): 554 s on 16 vCPUs (AMD EPYC)."]}